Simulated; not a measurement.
{"formula": "Ba3NpTi2O9", "space_group": "P-3m1", "property": "magnetic ground state among collinear orders", "method": {"name": "r²SCAN", "program": "dft", "known_error": "On compounds of Ce, Yb and the actinides in our tests, it told rightly whether a magnet has a net moment or is an antiferromagnet in 29 of 41, and gave moments to 30 of 43 that have no magnetic order."}, "notes": ["The moments are spins alone, and a site's is that within a sphere whose radius is about 0.4 of its atom's shortest bond.", "The values with spin–orbit coupling rest on a further run, with no atom moved and the spins started along c. All the others leave it out. A small change in an actinide's spin doesn't show that the coupling matters little.", "A partly filled 5f shell has several states in r²SCAN, and a calculation can end in one that is up to 0.1 eV per atom above the lowest, with another gap and another ranking of the magnetic orders.", "The moments on neptunium are the spins alone, without the orbital moment, which opposes the spin and is usually as large or larger. The real moments on neptunium, and their order, may be quite different, or they may vanish.", "r²SCAN puts the filled 5f levels of neptunium too high and the empty ones too low, so the real gap may be much wider than r²SCAN's, as it was by 1.5 to 2 eV in our tests of three dioxides.", "With spin–orbit coupling a gap in r²SCAN is usually too narrow, so it needn't be nearer the real one than the gap without."], "caution": "Some of these results are doubtful; see the notes after them.", "structure": {"cell": {"a": 5.825, "c": 7.205}, "sites": [["Ba", "1a", 0, 0, 0], ["Ba", "2d", "1/3", "2/3", 0.3171], ["Np", "1b", 0, 0, 0.5], ["Ti", "2d", "1/3", "2/3", 0.8412], ["O", "3e", 0.5, 0, 0], ["O", "6i", 0.176, 0.824, 0.6826]], "relaxed_in": "r²SCAN", "starting_structure": "a calculated one from the Alexandria database"}, "values": {"magnetic_order": "antiferromagnetic", "kind_of_order_is_decided_in_this_method": false, "net_moment_μB_per_formula_unit": 0.0, "site_moments_μB": {"Np": [2.5, -2.5]}, "with_spin_orbit": {"sizes_of_spin_moments_μB": {"Np": 2.35}}, "without_it_on_the_same_k_points": {"sizes_of_spin_moments_μB": {"Np": 2.5}}, "list_of_orders_from_another_structure_or_filling": [{"order": "the ground state's order (spins opposed in 2/3 of the Np–Np pairs at 5.81 Å and all at 7.21 Å)", "energy_meV_per_magnetic_atom": -412}, {"order": "spins opposed in 2/3 of the Np–Np pairs at 5.81 Å and none at 7.21 Å", "energy_meV_per_magnetic_atom": -412}, {"order": "parallel spins", "energy_meV_per_magnetic_atom": 0}, {"order": "spins opposed in none of the Np–Np pairs at 5.81 Å and all at 7.21 Å", "energy_meV_per_magnetic_atom": 10.7}]}, "ground_state": {"method": "r²SCAN", "program": "dft", "energy_above_hull_meV_per_atom": 19}, "notes_on_the_results": {"notes": ["By their coarse meshes of k-points, the list's energies can be several meV off.", "The magnetic order is undecided, since the states that were compared may fill their orbitals differently. The values are for the one that ends lowest. Spins are opposed in 2/3 of the Np–Np pairs at 5.83 Å and in all at 7.20 Å. The spins form alternating (011) layers, 4.1 Å apart.", "This is the lowest state found from 14 collinear starts. The list's distances and energies, per Np, are from rougher runs with fewer k-points, on the structure to which parallel spins first relaxed. With the full k-points, this state lies 64 meV per Np below parallel spins. The list leaves out further states, from −211 up. In the list, the states at 0 and +10.7 are metals.", "The starting structure's symmetry leaves electrons in a partly filled degenerate level, which this order's lower symmetry splits. Parallel spins weren't found with it split alike, so the difference between the two isn't a coupling of spins alone.", "Spin–orbit coupling, which the search of orders leaves out, splits an f shell's levels by itself, so the real crystal may gain nothing by distorting.", "The list is from before parallel spins gained 366 meV per Np, so its differences hold much of that gain, and aren't couplings of the spins.", "A run with spin–orbit coupling can settle in several states, so it was started both afresh and from the saved density of a run without the coupling. The start from the density gives the values with the coupling, since it ended 120 meV per Np atom below the fresh start, which had a gap of 0.71 eV. These starts can't rule out a still lower state. Each run that read the density was on the DFT code, and its time includes a repeat of the run that saved it."]}}